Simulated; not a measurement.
{"formula": "AlN", "crystal": "AlN", "space_group": "P6_3mc", "property": "how much a point defect lowers the lattice thermal conductivity", "of": {"defect": "Zr on Al's site", "site": "2b (0.3333, 0.6667, 0.0017)", "charge": 1, "unpaired_electrons": 0, "guest's_distance_from_that_site_in_r²SCAN_Å": 0.08, "masses_amu": {"Zr": 91.2, "Al": 27.0}, "1e20_per_cm3_as_percent_of_the_atoms": 0.1}, "series": ["Defects on Al's site in AlN, at a charge of +1, as scatterers of heat", "Zr on Al's site in AlN, at each charge, as a scatterer of heat", "Zr on Al's site in different crystals, at a charge of +1, as a scatterer of heat"], "method": {"programs": "VASP 6.6.1 for the forces, phono3py 4.13 for three-phonon scattering and the Boltzmann equation, FourPhonon 1.3 for four-phonon scattering, and our own scripts for the sum over the three lowest branches, isotope scattering (by Tamura's formula), relaxations, force constants and T-matrix", "steps": ["The defect's spin and starting structure were taken from a separate search of ours in VASP, among several structures. By that search's energies in r²SCAN, set against HSE06's band edges, this is its stable charge for Fermi levels from 0 to 4.71 eV above the valence-band top, in a gap of 5.6 eV.", "It was relaxed in r²SCAN in supercells of 72 and 192 sites, and from r²SCAN's structure in HSE06 and in PBEsol in 72, each at that method's own lattice constants, in a uniform background charge. Since one k-point can distort a defect in the small supercell, r²SCAN relaxed it there with 3 symmetric ones, and the force that one alone then leaves was taken out of the other two methods' relaxations. Its distances and stretching constants are given for the large supercell in r²SCAN, and for the small one in the other two.", "In each of those, force constants were calculated for the guest and its first neighbours, and for any far-moved or spin-bearing atoms and their neighbours, by moves of ±0.02 Å, with symmetry used for equivalent atoms. In r²SCAN's small supercell that was done for the nearest 18 atoms, out to about the second neighbours, and every method takes the outer ones' part from there. HSE06 and PBEsol take the change from the small supercell to the large one from r²SCAN. Further out, to about 9 Å, the change in the force constants comes from the defect's strain and the pure crystal's third-order constants.", "Each phonon's rate of scattering is the T-matrix's, which holds to all orders for one defect in an endless crystal (after Mingo and others, 2010). It's averaged over the defect's orientations, multiplied by the concentration, and added to the phonon's other rates. A rate that is given for a frequency is a weighted mean over the phonons within about 12% of it, each scaled to it as the fourth power (or within about 20% and as the square, for the pure crystal's). So near a sharp resonance it can be far from the rate at that very frequency. Mass and bonds interfere, so their separate parts don't add up to the whole. A resonance here is a frequency at which one scattering channel's phase shift rises through an odd multiple of π/2, where that channel scatters as strongly as it can. It may be sharp or very broad, and is counted only if the shift goes on by at least 0.1π before it falls back. The shifts are found with the crystal's spectrum smoothed over about 0.2% of its highest frequency, so a resonance that needs a sharper feature of that spectrum, such as a flat band's edge, isn't counted. In 200 tests on coarser grids of frequencies and wavevectors, 96% gave the same result within 3%. In the others the lowest resonance moved by up to 60%, or was found on only one grid.", "The pure crystal was relaxed in each method, at 0 K and with no thermal expansion. HSE06's was relaxed in r²SCAN with the hybrid's change in the forces and stress added, as found in a supercell of 72 atoms.", "Its harmonic force constants come from moving each atom by ±0.02 Å, in r²SCAN in a supercell of 192 atoms. HSE06's and PBEsol's are those, plus the method's own difference from r²SCAN in 72 atoms. Each supercell has one k-point, away from Γ, and a cutoff of 420 eV. The dipoles' long-range part has VASP's Born charges in PBEsol, and the electronic permittivity in r²SCAN from our DFT code. It's multiplied by 1.01 in HSE06 and 0.92 in PBEsol, as fitted to their distant force constants.", "Its third- and fourth-order constants were fitted to the forces in small, randomly shaken supercells, in r²SCAN and in PBEsol. HSE06 has no fit of its own. It takes r²SCAN's, with the third order multiplied by 0.99, the ratio of the two methods' cubic forces in one shaken supercell.", "The conductivity is the lattice's alone, with three-phonon, four-phonon and natural isotope scattering, and is a mean over directions unless one is named. Relaxation times were summed over a mesh of 10,625 wavevectors, except in the three lowest branches, which our own script summed over 6,000 distinct ones that crowd towards Γ. There the three- and four-phonon rates are interpolated, with the three-phonon ones near Γ calculated on meshes two and four times as fine. For longer waves than were calculated, both are taken to fall as the square of the frequency. What the full solution of the Boltzmann equation adds to the relaxation times' result was taken from a mesh of 2,025 wavevectors, and the tunnelling between branches was added."], "known_error": "This method missed our pass mark against measurements at 300 K. For 11 impurities that give few free carriers, r²SCAN's added thermal resistivity is typically off by a factor of 1.6, either way, where the mark was 1.5. The worst three are off by 2.5 to 3, and the conductivity itself typically by 22%. Of 21 pairs of their samples that differ clearly, 15 are in the right order. A twelfth impurity gave no result. It's much worse for dopants that give free carriers. For five in Si, 3C-SiC and GaN, the measured added resistivity is typically four times r²SCAN's, and can be far more, probably because the carriers' own scattering is left out. So these values aren't those of a crystal with that many free carriers. The change in the force constants is cut off beyond the nearest atoms, in every method alike. Against r²SCAN's own forces for a frozen sound wave, on ten dopants, that put the bonds' part of the scattering off by about 10% in the middle of the acoustic band, and by a typical factor of 1.5 (2.7 at worst) at the lowest frequencies tested, either way. Against published calculations of 12 defects, r²SCAN's added resistivity is within 40% for nine. For three shallow dopants it's about two to four times smaller than theirs, which we haven't explained."}, "results": {"r²SCAN": {"mean_conductivity_at_300_K_without_free_carriers_W_per_m_K": {"pure": 339, "1e17 per cm³": 338, "1e18 per cm³": 326, "1e19 per cm³": 263, "1e20 per cm³": 136, "1e21 per cm³": 42.1}, "defects_per_cm3_that_lower_it_by": {"a tenth": 3e+18, "half": 5.6e+19}, "with_1e20_defects_per_cm3": {"fall_at_300_K_percent": 60, "added_thermal_resistivity_at_300_K_m_K_per_kW": 4.4, "conductivity_at_300_K_with_part_of_the_scattering_W_per_m_K": {"the change of mass alone": 157, "the change of the bonds alone": 211}, "other_conductivities_W_per_m_K": {"across c, at 300 K": {"pure": 347, "with_defects": 136}, "along c, at 300 K": {"pure": 324, "with_defects": 135}, "at 200 K": {"pure": 724, "with_defects": 185}, "at 400 K": {"pure": 219, "with_defects": 108}, "at 600 K": {"pure": 129, "with_defects": 77.8}, "with boundaries that limit free paths to 20 nm, at 300 K": {"pure": 36.8, "with_defects": 29.0}, "with boundaries that limit free paths to 100 nm, at 300 K": {"pure": 103, "with_defects": 59.1}, "with boundaries that limit free paths to 1000 nm, at 300 K": {"pure": 227, "with_defects": 91.3}}, "below_which_half_of_the_heat_is_carried_by_relaxation_times_at_300_K": {"frequency_THz": {"pure": 5.4}, "free_path_nm": {"pure": 280}}, "mean_scattering_rates_of_phonons_at_300_K_per_ns": {"2 THz": {"by_the_defects": 1.7, "by_their_mass_alone": 0.81, "by_their_bonds_alone": 0.46, "in_the_pure_crystal": 3.2}, "3 THz": {"by_the_defects": 20, "by_their_mass_alone": 6.0, "by_their_bonds_alone": 2.6, "in_the_pure_crystal": 7.0}, "4 THz": {"by_the_defects": 230, "by_their_mass_alone": 38, "by_their_bonds_alone": 10, "in_the_pure_crystal": 13}, "6 THz": {"by_the_defects": 140, "by_their_mass_alone": 200, "by_their_bonds_alone": 91, "in_the_pure_crystal": 32}, "8 THz": {"by_the_defects": 82, "by_their_mass_alone": 60, "by_their_bonds_alone": 65, "in_the_pure_crystal": 63}, "12 THz": {"by_the_defects": 63, "by_their_mass_alone": 63, "by_their_bonds_alone": 26, "in_the_pure_crystal": 150}}}, "lowest_resonance": {"frequency_THz": 4.1}, "the_guest's_neighbours": [{"to": "3 N", "distance_Å": 2.04, "stretching_constant_eV_per_Å2": 14.8}, {"to": "1 N", "distance_Å": 2.07, "stretching_constant_eV_per_Å2": 12.1}], "Al's_neighbours_in_the_pure_crystal": [{"to": "3 N", "distance_Å": 1.89, "stretching_constant_eV_per_Å2": 9.0}, {"to": "1 N", "distance_Å": 1.9, "stretching_constant_eV_per_Å2": 8.2}], "principal_stiffnesses_against_moving_that_atom_alone_eV_per_Å2": {"Zr": [25.3, 32.3, 32.3], "Al in the pure crystal": [20.8, 23.0, 23.0]}}, "HSE06": {"mean_conductivity_at_300_K_without_free_carriers_W_per_m_K": {"pure": 334, "1e17 per cm³": 333, "1e18 per cm³": 321, "1e19 per cm³": 259, "1e20 per cm³": 134, "1e21 per cm³": 41.6}, "defects_per_cm3_that_lower_it_by": {"a tenth": 3e+18, "half": 5.6e+19}, "with_1e20_defects_per_cm3": {"fall_at_300_K_percent": 60, "added_thermal_resistivity_at_300_K_m_K_per_kW": 4.5, "conductivity_at_300_K_with_part_of_the_scattering_W_per_m_K": {"the change of mass alone": 156, "the change of the bonds alone": 208}, "other_conductivities_W_per_m_K": {"across c, at 300 K": {"pure": 342, "with_defects": 134}, "along c, at 300 K": {"pure": 320, "with_defects": 134}, "at 200 K": {"pure": 712, "with_defects": 182}, "at 400 K": {"pure": 216, "with_defects": 107}, "at 600 K": {"pure": 127, "with_defects": 77.0}, "with boundaries that limit free paths to 20 nm, at 300 K": {"pure": 36.8, "with_defects": 29.0}, "with boundaries that limit free paths to 100 nm, at 300 K": {"pure": 102, "with_defects": 58.7}, "with boundaries that limit free paths to 1000 nm, at 300 K": {"pure": 224, "with_defects": 90.4}}, "below_which_half_of_the_heat_is_carried_by_relaxation_times_at_300_K": {"frequency_THz": {"pure": 5.3}, "free_path_nm": {"pure": 280}}, "mean_scattering_rates_of_phonons_at_300_K_per_ns": {"2 THz": {"by_the_defects": 1.8, "by_their_mass_alone": 0.84, "by_their_bonds_alone": 0.52, "in_the_pure_crystal": 3.3}, "3 THz": {"by_the_defects": 23, "by_their_mass_alone": 6.2, "by_their_bonds_alone": 3.0, "in_the_pure_crystal": 7.1}, "4 THz": {"by_the_defects": 250, "by_their_mass_alone": 40, "by_their_bonds_alone": 12, "in_the_pure_crystal": 14}, "6 THz": {"by_the_defects": 140, "by_their_mass_alone": 190, "by_their_bonds_alone": 95, "in_the_pure_crystal": 32}, "8 THz": {"by_the_defects": 83, "by_their_mass_alone": 60, "by_their_bonds_alone": 64, "in_the_pure_crystal": 65}, "12 THz": {"by_the_defects": 62, "by_their_mass_alone": 63, "by_their_bonds_alone": 26, "in_the_pure_crystal": 150}}}, "lowest_resonance": {"frequency_THz": 4.0}, "the_guest's_neighbours": [{"to": "3 N", "distance_Å": 2.02, "stretching_constant_eV_per_Å2": 15.3}, {"to": "1 N", "distance_Å": 2.06, "stretching_constant_eV_per_Å2": 12.0}], "Al's_neighbours_in_the_pure_crystal": [{"to": "3 N", "distance_Å": 1.89, "stretching_constant_eV_per_Å2": 8.8}, {"to": "1 N", "distance_Å": 1.9, "stretching_constant_eV_per_Å2": 7.9}], "principal_stiffnesses_against_moving_that_atom_alone_eV_per_Å2": {"Zr": [25.2, 32.7, 32.7], "Al in the pure crystal": [20.6, 22.8, 22.8]}}, "PBEsol": {"mean_conductivity_at_300_K_without_free_carriers_W_per_m_K": {"pure": 308, "1e17 per cm³": 307, "1e18 per cm³": 296, "1e19 per cm³": 241, "1e20 per cm³": 125, "1e21 per cm³": 38.6}, "defects_per_cm3_that_lower_it_by": {"a tenth": 3.2e+18, "half": 5.8e+19}, "with_1e20_defects_per_cm3": {"fall_at_300_K_percent": 60, "added_thermal_resistivity_at_300_K_m_K_per_kW": 4.8, "conductivity_at_300_K_with_part_of_the_scattering_W_per_m_K": {"the change of mass alone": 144, "the change of the bonds alone": 195}, "other_conductivities_W_per_m_K": {"across c, at 300 K": {"pure": 314, "with_defects": 124}, "along c, at 300 K": {"pure": 297, "with_defects": 126}, "at 200 K": {"pure": 644, "with_defects": 167}, "at 400 K": {"pure": 201, "with_defects": 99.9}, "at 600 K": {"pure": 118, "with_defects": 71.9}, "with boundaries that limit free paths to 20 nm, at 300 K": {"pure": 35.5, "with_defects": 28.1}, "with boundaries that limit free paths to 100 nm, at 300 K": {"pure": 97.6, "with_defects": 56.6}, "with boundaries that limit free paths to 1000 nm, at 300 K": {"pure": 211, "with_defects": 86.7}}, "below_which_half_of_the_heat_is_carried_by_relaxation_times_at_300_K": {"frequency_THz": {"pure": 5.2}, "free_path_nm": {"pure": 260}}, "mean_scattering_rates_of_phonons_at_300_K_per_ns": {"2 THz": {"by_the_defects": 2.1, "by_their_mass_alone": 0.98, "by_their_bonds_alone": 0.58, "in_the_pure_crystal": 3.7}, "3 THz": {"by_the_defects": 29, "by_their_mass_alone": 7.7, "by_their_bonds_alone": 3.4, "in_the_pure_crystal": 7.8}, "4 THz": {"by_the_defects": 250, "by_their_mass_alone": 53, "by_their_bonds_alone": 14, "in_the_pure_crystal": 15}, "6 THz": {"by_the_defects": 120, "by_their_mass_alone": 150, "by_their_bonds_alone": 91, "in_the_pure_crystal": 36}, "8 THz": {"by_the_defects": 84, "by_their_mass_alone": 63, "by_their_bonds_alone": 51, "in_the_pure_crystal": 70}, "12 THz": {"by_the_defects": 57, "by_their_mass_alone": 58, "by_their_bonds_alone": 24, "in_the_pure_crystal": 180}}}, "lowest_resonance": {"frequency_THz": 3.9}, "the_guest's_neighbours": [{"to": "3 N", "distance_Å": 2.03, "stretching_constant_eV_per_Å2": 14.8}, {"to": "1 N", "distance_Å": 2.06, "stretching_constant_eV_per_Å2": 11.8}], "Al's_neighbours_in_the_pure_crystal": [{"to": "3 N", "distance_Å": 1.89, "stretching_constant_eV_per_Å2": 8.8}, {"to": "1 N", "distance_Å": 1.9, "stretching_constant_eV_per_Å2": 7.9}], "principal_stiffnesses_against_moving_that_atom_alone_eV_per_Å2": {"Zr": [24.3, 31.1, 31.1], "Al in the pure crystal": [19.6, 21.8, 21.8]}}}, "agreement": "At 300 K, 1e20 of these defects per cm³ lower the mean conductivity by 60% in r²SCAN, 60% in HSE06 and 60% in PBEsol. So the methods agree closely on the added resistivity, whose largest value is 1.08 times the smallest. Beside that of the Al that it replaces, the guest's mean stiffness is 34% higher in r²SCAN, 37% higher in HSE06 and 37% higher in PBEsol. In every method the change of mass alone scatters more than that of the bonds. The lowest resonance is at 4.1 THz in r²SCAN, 4.0 THz in HSE06 and 3.9 THz in PBEsol.", "structure": {"host": {"cell_in_Å": {"r²SCAN": {"a": 3.105, "c": 4.976}, "HSE06": {"a": 3.104, "c": 4.975}, "PBEsol": {"a": 3.113, "c": 4.982}}, "sites_in_r²SCAN": [["Al", "2b", 0.3333, 0.6667, 0.0017], ["N", "2b", 0.3333, 0.6667, 0.3833]], "starting_structure": "a measured one from the Crystallography Open Database"}, "the_guest's_place_in_r²SCAN_as_fractions_of_the_cell": [0.333, 0.666, 0.986], "nearby_atoms_in_r²SCAN_in_Å_from_the_guest_with_x_along_a_and_y_in_the_plane_of_a_and_b": [["Zr", 0.0, 0.0, 0.0], ["N", -1.69, -0.98, -0.57], ["N", 1.7, -0.98, -0.57], ["N", 0.0, 1.96, -0.57], ["N", 0.0, 0.0, 2.07], ["N", 0.0, 0.0, -2.92], ["Al", 1.61, -0.92, -2.47], ["Al", 0.0, 1.85, -2.47], ["Al", -1.6, -0.93, -2.47], ["Al", 1.59, -2.75, 0.08], ["Al", -3.17, 0.0, 0.08], ["Al", -1.59, -2.75, 0.08], ["Al", -1.59, 2.75, 0.08], ["Al", 3.18, 0.0, 0.08], ["Al", 1.59, 2.75, 0.08], ["Al", 1.59, -0.91, 2.61], ["Al", 0.0, 1.83, 2.61], ["Al", -1.58, -0.91, 2.61]]}, "notes": {"on all the methods": ["These values are for this defect alone, spread at random, with no clusters or precipitates. The higher concentrations may be far more than the crystal can dissolve.", "A charged defect comes with free carriers or with other defects that balance its charge, and their own scattering is left out, as is any heat that carriers conduct. For a shallow dopant, the free carriers can scatter more than the dopant does.", "The charge's pull on the ions is included only within the supercell. In 16 tests in r²SCAN, carrying it on to 11 Å by Coulomb's law typically raised the added resistivity by about 10% (from −4 to +21%), so it's probably a little low here, unless other charges screen that pull. The rates at the lowest frequencies typically rose by half, and at most nearly threefold, while some others fell. In 56 more tests it moved the lowest resonance by over 10% in about a tenth, and at most by a factor of two.", "Spin–orbit coupling is left out.", "In r²SCAN, the added resistivity at 1e20 per cm³ changes by 1.9% without the finest mesh of wavevectors, by relaxation times, and by 0.9% if the second neighbours' own force constants come from the strain alone.", "The pure crystal's own force constants and scattering rates were calculated once beforehand, in 203 core-hours, which the runs below leave out.", "VASP prints its BRMIX warning once in a charged cell's first, rough run, since that starts from neutral atoms' density. That one is harmless."]}, "run_times": ["r²SCAN relaxation in VASP, 2 runs (72 to 192 atoms): 382 to 752 s each on 32 vCPUs (AMD EPYC).", "r²SCAN relaxation in VASP (72 atoms): 96 s on 16 vCPUs (AMD EPYC).", "r²SCAN force constants in VASP (72 atoms): 2,017 s on 16 vCPUs (AMD EPYC).", "the change in the force constants, and the supercell's stability, 4 runs: 1 to 2 s each on 4 vCPUs (AMD EPYC, Intel Xeon).", "r²SCAN force constants in VASP, 2 runs (192 atoms): 910 to 3,343 s each on 32 vCPUs (AMD EPYC, Intel Xeon).", "the T-matrix, and the Boltzmann equation in phono3py, 3 runs: 180 to 257 s each on 16 vCPUs (AMD EPYC, Intel Xeon).", "the scattering's phase shifts, for any resonances, 3 runs: 66 to 75 s each on 16 vCPUs (AMD EPYC, Intel Xeon).", "HSE06 relaxation in VASP (72 atoms): 322 s on 16 vCPUs (Intel Xeon).", "HSE06 force constants in VASP (72 atoms): 1,332 s on 16 vCPUs (Intel Xeon).", "PBEsol relaxation in VASP (72 atoms): 82 s on 16 vCPUs (AMD EPYC).", "PBEsol force constants in VASP (72 atoms): 231 s on 16 vCPUs (Intel Xeon)."]}